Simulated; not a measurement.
{"formula": "AgBiCuF6", "space_group": "C2/c", "property": "refractive index and optical absorption", "method": {"name": "r²SCAN by independent particles, moved to HSE06's gap, without excitons, local fields, phonons or spin–orbit coupling", "program": "dft", "known_error": "We have no test on magnets, and in our tests on 54 other crystals with direct gaps over 1.2 eV, it missed the refractive index measured below the gap by 3% on average."}, "notes": ["The onsets share the error of HSE06's gap. In our tests on 44 magnetic insulators of 3d metals, HSE06 missed the measured gap, mostly an edge of absorption, by 0.7 eV on average, and was usually too wide.", "Coordinates of k are in the reciprocal axes of the conventional cell.", "The remaining notes are on the crystal's structure and ground state.", "r²SCAN can choose the wrong magnetic order, or give one to a crystal that really has none."], "caution": "Some of these results are doubtful; see the notes after them.", "structure": {"cell": {"a": 5.867, "b": 10.082, "c": 9.24, "beta": 90.65}, "sites": [["Ag", "4a", 0, 0, 0], ["Bi", "4e", 0, 0.333, 0.25], ["Cu", "4e", 0, 0.6687, 0.25], ["F", "8f", 0.1366, 0.4955, 0.6344], ["F", "8f", 0.1603, 0.181, 0.6299], ["F", "8f", 0.234, 0.1703, 0.1347]], "relaxed_in": "r²SCAN", "starting_structure": "a calculated one from the Alexandria database"}, "values": {"refractive_index_at_long_wavelengths": 1.67, "electronic_permittivity": 2.8, "refractive_index_at_589_nm": 1.71, "refractive_index_at_589_nm_by_polarisation": {"at 22° from c": 1.65, "along b": 1.72, "at 22° from a": 1.76}, "birefringence_at_long_wavelengths": 0.092, "birefringence_at_589_nm": 0.105, "abbe_number": 22, "onset_of_direct_absorption_at_1_per_μm_eV": 3.43, "onset_above_band_gap_eV": 0.03, "onset_of_direct_absorption_at_10_per_μm_eV": 3.63, "direct_absorption_at_589_nm_per_μm": 0, "efficiency_of_an_ideal_solar_cell_0.5_μm_thick_by_direct_absorption_percent": 1.5}, "ground_state": {"method": "r²SCAN", "program": "dft", "energy_above_hull_meV_per_atom": 105, "magnetic_order": "antiferromagnetic"}, "notes_on_the_results": {"notes": ["Every transition is moved up by 2.35 eV, which makes the least direct gap 3.43 eV, as in HSE06. The band gap in HSE06 is 3.40 eV, and without phonons nothing is absorbed between the two.", "The transition across r²SCAN's least direct gap, at a point near k = (0.33, 0, 0.27), is forbidden or nearly so: its Kane energy 2|p|²/m is under 0.01 eV. No transition at that point up to 3.0 eV higher has a mean Kane energy of 1 eV.", "The polarisations' onsets lie close together: their spread, from where one reaches 1 per μm to where all do, is 0.03 eV.", "Up to 10 eV, the mean ε₂, smoothed by 0.1 eV, has peaks of 1.3 at 4.0 eV, 0.36 at 4.6 eV and 2.5 at 7.8 eV.", "The shift exceeds the gap that it corrects, so the strength of the absorption near the edge is uncertain. Where that absorption is strong, the index is uncertain too, even at long wavelengths. In a magnet one shift for all transitions is crude, and those within an ion's own shell, which colour many such crystals, are missing. If p, d or f levels of Bi form a band edge, spin–orbit coupling mixes them, which can brighten a weak or forbidden transition, though not one that parity forbids.", "The remaining notes are on the crystal's structure and ground state.", "The crystal's relaxation began in space group P-31c with 18 atoms in the primitive cell, and didn't keep that symmetry.", "Without a U, the gap in r²SCAN of a compound with moments on an open d shell can be several times too narrow."]}, "run_times": {"this_property": ["HSE06 single point with band energies (18 atoms, 24 k-points, bands at 4 k-points, spin-polarised): 54 s on 16 vCPUs (AMD EPYC).", "r²SCAN single point with independent-particle optics (18 atoms, 144 k-points, 72-point k-mesh for the optics, 153 bands, k·p interpolation between the k-points, spin-polarised): 78 s on 16 vCPUs (AMD EPYC).", "r²SCAN single point with independent-particle optics (18 atoms, 144 k-points, 1 k-point for the optics, 24 empty bands, spin-polarised): 70 s on 16 vCPUs (AMD EPYC).", "Together these used 54 vCPU-minutes."]}}